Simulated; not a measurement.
{"formula": "In0.875Mo0.125P", "space_group": "F-43m", "property": "random alloy", "of": {"alloy": "In1-xMoxP", "x": 0.125}, "method": {"name": "r²SCAN+rVV10 on a special quasirandom cell of 64 atoms, at 0 K and without the entropy of mixing; the gap is HSE06's without spin–orbit coupling, from that cell's highest filled level to its lowest empty one", "program": "The DFT code, and icet 4.0 for the arrangement", "known_error": "In our one test on a magnet of a 4d or 5d metal HSE06's gap was about 2 eV wider than the measured one, and in 44 magnetic insulators of 3d metals it missed by 0.7 eV on average."}, "notes": ["Those differ slightly, which adds to the error of any difference between the runs, and can by itself fail a check.", "The gap is that of one small arrangement, whose outermost levels may lie on a few atoms, so it can differ in a larger cell.", "The cell's spins were started in the antiferromagnetic order that was found for MoP. No other start was tried, so a lower state may exist, and a real alloy's spins may be disordered. The mixing energy is taken from each end member's own lowest state, which for InP has no moments.", "Without a U, r²SCAN's gap in a compound with moments on an open d shell can be several times too narrow, or missing.", "HSE06 can hold up the moments of an open d shell, and open a false gap in a compound that is really a metal, or make a real gap far too wide.", "r²SCAN+rVV10 can choose the wrong magnetic order for an end member, or give one to a crystal that really has none.", "The cell holds only 4 Mo atoms, so it is a rough stand-in for a random alloy.", "The distances are means over each shared site's 4 nearest atoms."], "caution": "Some of these results are doubtful; see the notes after them.", "structure": {"cell": {"a": 5.839}, "sites": [[{"In": 0.875, "Mo": 0.125}, "4a", 0, 0, 0], ["P", "4c", 0.25, 0.25, 0.25]], "relaxed_in": "r²SCAN+rVV10", "starting_structure": "one between the relaxed InP and MoP, both begun in the structure of InP, which is a measured one from the Crystallography Open Database"}, "values": {"band_gap_eV": 0.54, "mixing_energy_meV_per_atom": 57.0, "interaction_parameter_eV_per_shared_site": 1.043, "formation_energy_eV_per_atom": -0.23, "net_spin_moment_μB_per_atom": 0.0, "mean_sizes_of_spin_moments_in_atomic_spheres_μB": {"Mo": 0.99}, "density_g_per_cm3": 4.79, "volume_Å3_per_atom": 24.88, "volume_above_vegards_law_percent": 0.5, "mean_nearest_neighbour_distances_Å": {"In–P": 2.55, "Mo–P": 2.38}}, "ground_state": {"method": "r²SCAN+rVV10", "program": "dft", "energy_above_hull_meV_per_atom": 169}, "notes_on_the_results": {"notes": ["By a learned potential, MoP would distort in this structure and gain 480 meV per atom. Its energy and volume leave that out, while the alloy's cell was free to distort, so the mixing energy may be too low, and the departure from Vegard's law may be the distortion's.", "Among measured and predicted phases the hull is of InP (F-43m) and MoP (P-6m2), and lies 112 meV per atom below the end members in this structure, from which the mixing energy is taken.", "The mixing energy takes the end members on the cell's own k-points, and would be 56.7 meV per atom with them on their usual meshes. In our tests on small cells of metals, the k-points left errors of up to 4 meV per atom in the mixing energy.", "The structure is the supercell's average, in InP's symmetry, and the atoms lie up to 0.22 Å from its sites. A learned potential took the relaxation's first steps, and DFT finished it.", "The formation energy is relative to fcc In, bcc Mo and black P (measured enthalpies usually start from red P or else from white P, which lies higher)."]}, "run_times": {"this_property": ["r²SCAN+rVV10 single point, 15 runs: from 4 s (2 atoms, 9×9×9 k-mesh) to 20 s (8 atoms, 432 k-points, spin-polarised, light settings) on 4 vCPUs, summing to 2.2 min.", "r²SCAN+rVV10 single point, 5 runs: from 10 s (8 atoms, 432 k-points, spin-polarised, light settings) to 21 s (8 atoms, 768 k-points, spin-polarised) on 16 vCPUs (AMD EPYC), summing to 68 s.", "r²SCAN+rVV10 single point (64 atoms, 96 k-points, spin-polarised): 5.9 min on 32 vCPUs (AMD EPYC).", "r²SCAN+rVV10 relaxation, 7 runs: from 5 s (4 atoms, 9×9×9 k-mesh, 3 steps) to 11 s (2 atoms, 13×13×13 k-mesh, spin-polarised, 5 steps) on 4 vCPUs, summing to 57 s.", "r²SCAN+rVV10 relaxation, 10 runs: from 9 s (2 atoms, 17×17×17 k-mesh, spin-polarised, 5 steps) to 7.2 min (64 atoms, 36 k-points, spin-polarised, 5 steps) on 16 vCPUs (AMD EPYC), summing to 9.8 min.", "r²SCAN+rVV10 single point with band energies, 2 runs (2 atoms, 6×6×6 k-mesh): 3 s (bands at 45 k-points) and 11 s (bands at 8 k-points) on 4 vCPUs (Intel Xeon).", "r²SCAN+rVV10 single point with band energies (8 atoms, 588 k-points, bands at 149 k-points, spin-polarised): 22 s on 16 vCPUs (AMD EPYC).", "r²SCAN+rVV10 single point with band energies, 2 runs (64 atoms, 96 k-points, spin-polarised): 7.8 min (bands at 40 k-points) and 11 min (bands at 79 k-points) on 32 vCPUs (AMD EPYC).", "The learned potential PET-MAD, first guess at the structure, which DFT may not use (2 atoms): 23 s on 4 vCPUs (AMD EPYC).", "r²SCAN+rVV10 relaxation, 8 runs: from 10 s (4 atoms, 9×9×9 k-mesh, 3 steps) to 17 min (8 atoms, 256 k-points, spin-polarised, 21 steps) on 16 vCPUs (AMD EPYC), summing to 32 min.", "r²SCAN+rVV10 single point, 2 runs (spin-polarised): 31 s (4 atoms, 2,916 k-points) and 56 s (8 atoms, 675 k-points) on 16 vCPUs (AMD EPYC).", "The learned potential PET-OMat, relaxations of the shaken end members, with the choice of their supercell (64 atoms): 3.1 min on 4 vCPUs (AMD EPYC).", "icet and the learned potential PET-OMat, search for a special quasirandom structure, and its relaxation to start DFT from (64 atoms): 54 s on 4 vCPUs (AMD EPYC).", "HSE06 single point with band energies, 2 runs (64 atoms, 4 k-points, spin-polarised): 5.4 min (bands at 3 k-points) and 18 min (bands at 8 k-points) on 32 vCPUs (AMD EPYC).", "HSE06 single point (64 atoms, 4 k-points, spin-polarised): 63 min on 32 vCPUs (AMD EPYC).", "Together these used 72 vCPU-hours.", "Its runs, timed or not, include those on its pure end members."]}}